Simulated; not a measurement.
{"formula": "Rb2ScInTe4", "space_group": "I-42m", "property": "effective masses", "method": {"name": "r²SCAN+rVV10 without spin–orbit coupling or phonons, as the bare bands' conductivity masses, averaged over each edge's carriers at 300 K", "program": "The DFT code and BoltzTraP2 26.3.1", "known_error": "In our tests against HSE06 with spin–orbit coupling, r²SCAN's mean masses were 8% off for the electrons of 12 semiconductors and 13% off for the holes of nine, which were mostly too light."}, "notes": ["A carrier's mass is the harmonic mean over directions.", "The distance to the next band is the least at one k-point, among the states within 0.1 eV of the edge.", "Spin–orbit coupling on its heavy atoms can change the masses markedly.", "Coordinates of k are in the reciprocal axes of the conventional cell.", "The remaining notes are on the crystal's structure and ground state.", "The gap in r²SCAN+rVV10 is typically 20 to 30% too narrow, by our tests."], "caution": "Some of these results are doubtful; see the notes after them.", "values": {"electron_mass_mₑ": 2.8, "electron_masses_by_direction_mₑ": {"in the ab plane": 14, "along c": 1.1}, "electron_density_of_states_mass_mₑ": 5.4, "effective_density_of_conduction_states_at_300_K_per_cm3": 3.2e+20, "conduction_bottom_at": "Γ", "distance_to_the_next_conduction_band_eV": 0.39, "hole_mass_mₑ": 1.5, "hole_masses_by_direction_mₑ": {"in the ab plane": 1.2, "along c": 2.9}, "hole_density_of_states_mass_mₑ": 1.5, "effective_density_of_valence_states_at_300_K_per_cm3": 4.6e+19, "valence_top_at": "zone-boundary point k = (1, 0, 0)", "distance_to_the_next_valence_band_eV": 0.25}, "structure": {"cell": {"a": 8.881, "c": 7.29}, "sites": [["Rb", "4c", 0, 0.5, 0], ["Sc", "2a", 0, 0, 0], ["In", "2b", 0, 0, 0.5], ["Te", "8i", 0.1713, 0.1713, 0.2497]], "relaxed_in": "r²SCAN+rVV10", "starting_structure": "a calculated one from the Alexandria database"}, "ground_state": {"method": "r²SCAN+rVV10", "program": "dft", "energy_above_hull_meV_per_atom": 64, "magnetic_order": "none"}, "notes_on_the_results": {"notes": ["The conduction band comes within 0.02 eV of its bottom at the zone-boundary point k = (1, 0, 0) too.", "HSE06 puts a band edge in another valley, so the masses may differ from these.", "With spin–orbit coupling the conduction bottom is at a point near k = (0.96, 0, 0), so the electrons' masses may differ from these."]}, "run_times": {"this_property": ["r²SCAN+rVV10 single point with band energies, 2 runs (8 atoms, 32 k-points): 7 s (bands at 17 k-points) and 22 s (bands at 27 k-points) on 4 vCPUs.", "r²SCAN+rVV10 single point with band energies, 4 runs (8 atoms, 32 k-points): from 30 s (bands at 232 k-points) to 40 s (bands at 320 k-points) on 16 vCPUs (Intel Xeon), summing to 2.4 min.", "BoltzTraP2, band interpolation and Boltzmann transport (8 atoms, 6 bands, 399 irreducible k-points): 10 s on 4 vCPUs (AMD EPYC).", "Together these used 40 vCPU-minutes."]}}